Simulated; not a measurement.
{"formula": "Cu3N", "space_group": "Pm-3m", "property": "each d shell's own U and V, and the gap and moments with them", "method": {"name": "linear response for U and V in r²SCAN, starting from the crystal as relaxed in r²SCAN", "program": "dft", "settings": {"element": "Cu"}, "run_in": "r²SCAN+U+V", "as_run": ["No linear response was run, so there is no U. In the DFT code, in r²SCAN with a first guess of U, every d orbital of Cu is at least 89% filled. Our scripts count that as a full shell, which gets no U."], "in_general": "U, the repulsion within a d shell, and V, that with the ligands' p shells, come from their occupations' response to shifted levels, self-consistently in r²SCAN, on the ground state's structure and magnetic order. A U belongs to its functional and orbitals, here the 2+ ions'. Gaps missed measured ones by 0.4 eV on average in chlorides, bromides and chalcogenides, and 1 in oxides. MnF₂'s is over 3 eV too narrow. The DFT code calculates the states, their responses and each U and V. Our own scripts take means, gaps and orbitals' shares from its outputs, and the middle of any V that it gives only as a range."}, "structure": {"cell": {"a": 3.788}, "sites": [["Cu", "3c", 0, 0.5, 0.5], ["N", "1b", 0.5, 0.5, 0.5]], "relaxed_in": "r²SCAN", "starting_structure": "a measured one from the Crystallography Open Database"}, "values": {"mean_U_by_linear_response_in_r²SCAN_in_eV": null, "mean_V_to_the_ligands_by_linear_response_in_r²SCAN_in_eV": null, "band_gap_by_r²SCAN+U+V_in_eV": null, "band_gap_by_r²SCAN+U_with_its_own_U_and_no_V_in_eV": null, "largest_moment_of_an_atom_by_r²SCAN+U+V_in_μB": null}, "notes_on_the_results": {"notes": ["No linear response was run, so there is no U. In the DFT code, in r²SCAN with a first guess of U, every d orbital of Cu is at least 89% filled. Our scripts count that as a full shell, which gets no U."]}, "run_times": {"this_calculation": ["r²SCAN+U+V ground state (4 atoms, 3×3×3 k-mesh): 1 s on 4 vCPUs (AMD EPYC)."]}}